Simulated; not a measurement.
{"formula": "Li2MoO3(TeO3)", "space_group": "P2_1/c", "property": "relaxed structure and ground state", "method": {"name": "PBE+D3", "program": "dft", "in_general": "The crystal is relaxed with density functional theory in a plane-wave PAW code, using PBE+D3, with spin. That is PBE, a GGA functional, with the D3(BJ) correction for dispersion forces. DFT starts from a learned potential's guess (PET-MAD or PET-OMat) where that lies near the starting structure, and from the starting structure too where the guess goes far. A few collinear magnetic orders are tried wherever a moment survives, and the relaxation keeps the starting symmetry unless such an order lowers it. All this is at 0 K, for perfectly ordered crystals, without zero-point energy, spin–orbit coupling or a Hubbard U."}, "structure": {"cell": {"a": 5.358, "b": 13.089, "c": 8.411, "beta": 124.91}, "sites": [["Li", "4e", 0.0349, 0.0679, 0.2337], ["Li", "4e", 0.2645, 0.1483, 0.0208], ["Mo", "4e", 0.4732, 0.0897, 0.7539], ["Te", "4e", 0.1859, 0.7085, 0.9358], ["O", "4e", 0.1507, 0.0555, 0.7544], ["O", "4e", 0.188, 0.692, 0.7029], ["O", "4e", 0.2257, 0.2502, 0.6942], ["O", "4e", 0.3049, 0.022, 0.1604], ["O", "4e", 0.3214, 0.0935, 0.5059], ["O", "4e", 0.3335, 0.6529, 0.4613]], "relaxed_in": "PBE+D3", "starting_structure": "a measured one from the Crystallography Open Database", "before_relaxation": {"space_group": "P2_1/c", "cell": {"a": 5.383, "b": 13.003, "c": 8.454, "beta": 124.62}, "sites": [["Li", "4e", 0.0323, 0.07, 0.2329], ["Li", "4e", 0.2581, 0.1476, 0.0164], ["Mo", "4e", 0.4702, 0.0897, 0.7528], ["Te", "4e", 0.1861, 0.7078, 0.9346], ["O", "4e", 0.1642, 0.0534, 0.7641], ["O", "4e", 0.1935, 0.6919, 0.7115], ["O", "4e", 0.2164, 0.2489, 0.6916], ["O", "4e", 0.3038, 0.0197, 0.1633], ["O", "4e", 0.3102, 0.0909, 0.5079], ["O", "4e", 0.3346, 0.6559, 0.4671]]}}, "values": {"volume_Å3_per_atom": 12.09, "density_g_per_cm3": 4.58, "formation_energy_eV_per_atom": -1.839, "band_gap_eV": 2.92, "least_direct_gap_eV": 3.01, "magnetic_order": "none"}, "measured": ["Measured at 293 K: a = 5.383 Å, b = 13.003 Å, c = 8.454 Å and β = 124.62° (Nguyen and Halasyamani, Inorganic Chemistry, 2012; COD 4330275). The relaxed volume is 0.7% smaller. In the measured cell, the relaxed fractional coordinates put every atom within 0.08 Å of its measured place."], "notes_on_the_results": {"notes": ["Relaxed Li₂MoO₃(TeO₃): space group P2_1/c, 40 atoms in the primitive cell, 12.09 Å³ per atom, 4.58 g/cm³", "Neighbours: Li1 has 5 O (4 at 1.92 to 2.03 and 1 at 2.69 Å) [1 more O at 2.96 Å]. Li2 has 5 O at 1.97 to 2.30 Å. Mo has 6 O (3 at 1.75 to 1.79 and 3 at 2.11 to 2.38 Å) [MoO₆ octahedron, uneven bonds, angles 75 to 105°]. Te has 3 O (1 at 1.90, 1 at 1.94 and 1 at 1.98 Å) [TeO₃ trigonal pyramid]. O1 has 1 Mo at 1.79 Å and 2 Li at 1.93 and 2.30 Å. O2 has 1 Te at 1.98 Å, 1 Mo at 2.11 Å and 1 Li at 2.13 Å. O3 has 1 Te at 1.90 Å, 2 Li at 2.07 and 2.69 Å and 1 Mo at 2.38 Å. O4 has 1 Mo at 1.76 Å and 2 Li at 1.96 and 1.97 Å. O5 has 1 Mo at 1.75 Å and 1 Li at 1.92 Å. O6 has 1 Te at 1.94 Å, 2 Li at 2.03 and 2.07 Å and 1 Mo at 2.16 Å. The shortest Li–Li distance is 2.89 Å and Li–Mo 3.12 Å.", "Formation energy: −1.839 eV per atom, from bcc Li (space group Im-3m), bcc Mo (space group Im-3m), trigonal Te (space group P3_121) and O₂ molecules.", "Magnetism: no moments survive from a start with parallel spins.", "Band gap (PBE+D3): 2.92 eV, indirect, from Γ to the zone-boundary point k = (0, 0.5, 0.5). The least direct gap is 3.01 eV, at Γ. Here k is in the reciprocal axes of the conventional cell."]}, "run_times": {"this_calculation": ["The learned potential PET-MAD, first guess at the structure, which DFT may not use (40 atoms): 56 s on 4 vCPUs (AMD EPYC).", "PBE+D3 single point (40 atoms, 20 k-points, spin-polarised): 62 s on 4 vCPUs (Intel Xeon).", "PBE+D3 single point (40 atoms, 80 k-points): 54 s on 16 vCPUs (Intel Xeon).", "PBE+D3 relaxation (40 atoms, 20 k-points, 8 steps): 27 s on 16 vCPUs (Intel Xeon).", "PBE+D3 single point with band energies, 3 runs (40 atoms, 20 k-points): from 21 s (bands at 17 k-points) to 76 s (bands at 80 k-points) on 16 vCPUs (Intel Xeon), summing to 2.1 min.", "s-dftd3, D3 dispersion energies at several volumes (40 atoms): 1 s on 4 vCPUs (Intel Xeon).", "Together these used 63 vCPU-minutes."]}}